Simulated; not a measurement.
{"formula": "BaIrO3", "space_group": "Pm-3m", "property": "sound speeds, the Debye temperature, and rough estimates of the thermal conductivity", "method": {"name": "Christoffel's equation for sound, starting from the crystal as relaxed in LDA", "program": "dft", "run_in": "LDA", "by_quantity": ["Debye temperature, longitudinal speed of sound, transverse speed of sound: LDA, from the elastic constants"], "in_general": "The elastic constants, from strained cells in the ground state's own method, give the speeds and the Debye temperature. Cahill's model gives the conductivity of a glass, and Slack's formula a rough one for the crystal, with no scattering calculated and the anharmonicity guessed from Poisson's ratio. In our test on 51 measured crystals, with r²SCAN's elastic constants, Slack's was typically off by a factor of 2.6, either way. The ground state's own program gives the stresses. Our own scripts fit the elastic constants to them, and apply the published formulas."}, "values": {"longitudinal_sound_speed_of_a_polycrystal_in_km/s": 5.6, "shear_sound_speed_of_a_polycrystal_in_km/s": 2.87, "Debye_mean_of_the_sound_speeds_in_km/s": 3.21, "highest_sound_speed_in_any_direction_in_km/s": 5.65, "lowest_sound_speed_in_any_direction_in_km/s": 2.83, "acoustic_impedance_of_a_polycrystal_in_MRayl": 56.5, "Debye_temperature_from_the_elastic_constants_in_K": 413, "least_lattice_thermal_conductivity_at_300_K_by_Cahill's_model_in_W/(m_K)": 1.02, "lattice_thermal_conductivity_at_300_K_by_Slack's_formula_in_W/(m_K)": null}, "structure": {"cell": {"a": 3.961}, "sites": [["Ba", "1a", 0, 0, 0], ["Ir", "1b", 0.5, 0.5, 0.5], ["O", "3c", 0, 0.5, 0.5]], "relaxed_in": "LDA", "starting_structure": "a calculated one from the Materials Project"}, "notes_on_the_results": {"notes": ["Sound, from the elastic constants by the DFT code's LDA: in a polycrystal 5.60 km/s lengthwise and 2.87 in shear, from a bulk modulus of 206 GPa, a shear modulus of 83.1 GPa and a density of 10.09 g/cm³. Its acoustic impedance is 56.5 MRayl.", "The three waves' speeds in km/s are 5.65, 2.83 and 2.83 along a. Over all directions they range from 2.83 to 5.65.", "Debye temperature: 413 K, from a mean speed of 3.21 km/s, which is over the single crystal's directions and weights the slowest waves most.", "Cahill's model gives 1.02 W/(m K) at 300 K for the conductivity that its lattice would have as a glass, which is roughly the least that it could have.", "In LDA it is a metal, whose electrons carry and scatter heat, so Slack's estimate is left out."]}, "run_times": {"this_calculation": ["LDA relaxation in a fixed cell for the elastic constants, 2 runs (5 atoms, 17×17×17 k-mesh, 1 step): 4 to 5 s each on 16 vCPUs (AMD EPYC)."]}}